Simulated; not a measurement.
{"formula": "YTe2", "space_group": "P4/nmm", "property": "phonon spectrum", "method": {"name": "harmonic phonons by finite displacements in r²SCAN+rVV10", "program": "The DFT code for the forces and phonopy 4.13 for the interpolation, with our own scripts for the force constants and sums", "known_error": "In our tests on crystals that r²SCAN makes metals without moments, the entropy at 298 K was typically 2% from the measured one and at worst 13% too low (13 crystals), the highest optical frequency at Γ, without any longitudinal shift, typically 4% and at worst 14% (14), and the zone's boundary wasn't tested."}, "notes": ["The force constants are from frozen waves at 8 distinct wavevectors, on a superlattice that is at least 12 Å across.", "The electrons are smeared by 0.15 eV, which weakens any anomaly that comes from the Fermi surface.", "The sums over the modes are given whether or not the crystal survives to each temperature, and leave out anharmonicity, thermal expansion and the electrons' part.", "The k-points can move a metal's low modes far: in our tests a denser mesh raised one by half in one metal, and made a large imaginary one real in another.", "An instability that the Fermi surface causes between the calculated wavevectors could be missed, as could a weak one to a uniform strain.", "The Debye temperature is that of a Debye spectrum with the same mean frequency, and can lie far from the usual one, which rests on the sound waves.", "The dispersion's lines are in the reciprocal axes of the conventional cell, and run from Γ up to the wave that doubles the primitive cell. A point with * is interpolated, which is least sure for the lowest branches, and can make a real mode imaginary.", "The values leave out spin–orbit coupling.", "The remaining notes are on the crystal's structure and ground state.", "A real form can lie above another if it is made at high pressure or temperature. DFT can also misrank two forms, as r²SCAN puts rutile above anatase, and hcp Co above bcc."], "values": {"has_imaginary_modes": false, "highest_frequency_cm-1": 172, "optical_frequencies_at_gamma_cm-1": [69, 69, 71, 71, 113, 114, 114, 117, 117, 120, 120, 152, 157, 172, 172], "frequencies_at_zone_boundary_cm-1": {"Z": [36, 36, 41, 41, 75, 77, 85, 85, 110, 110, 114, 119, 119, 120, 162, 169, 172, 172], "X": [46, 46, 70, 70, 89, 89, 91, 91, 96, 96, 102, 102, 111, 111, 147, 147, 151, 151], "R": [48, 48, 68, 68, 79, 79, 88, 88, 102, 102, 104, 104, 116, 116, 145, 145, 152, 152], "M": [69, 69, 71, 71, 84, 84, 93, 93, 95, 95, 122, 122, 130, 130, 134, 134, 169, 169], "A": [71, 71, 74, 74, 75, 75, 89, 89, 104, 104, 117, 117, 132, 132, 140, 140, 164, 164]}, "dispersion_cm-1": {"(ζ, 0, 0)": {"ζ = 0": [0, 0, 0, 69, 69, 71, 71, 113, 114, 114, 117, 117, 120, 120, 152, 157, 172, 172], "ζ = 1/8*": [8, 17, 31, 68, 71, 71, 79, 107, 114, 114, 116, 117, 120, 126, 150, 155, 162, 166], "ζ = 1/4*": [8, 35, 56, 70, 73, 76, 91, 101, 106, 110, 112, 117, 122, 138, 138, 140, 152, 156], "ζ = 3/8*": [19, 54, 70, 71, 80, 89, 91, 92, 94, 105, 106, 106, 115, 122, 138, 145, 151, 153], "ζ = 1/2": [46, 46, 70, 70, 89, 89, 91, 91, 96, 96, 102, 102, 111, 111, 147, 147, 151, 151]}, "(ζ, ζ, 0)": {"ζ = 0": [0, 0, 0, 69, 69, 71, 71, 113, 114, 114, 117, 117, 120, 120, 152, 157, 172, 172], "ζ = 1/8*": [18, 25, 42, 68, 73, 75, 81, 102, 112, 114, 114, 119, 123, 127, 145, 148, 153, 170], "ζ = 1/4": [37, 53, 53, 70, 83, 88, 90, 93, 94, 104, 105, 123, 124, 128, 132, 140, 149, 167], "ζ = 3/8*": [41, 57, 73, 76, 82, 85, 91, 92, 96, 112, 117, 123, 125, 128, 129, 135, 157, 168], "ζ = 1/2": [69, 69, 71, 71, 84, 84, 93, 93, 95, 95, 122, 122, 130, 130, 134, 134, 169, 169]}, "(0, 0, ζ)": {"ζ = 0": [0, 0, 0, 69, 69, 71, 71, 113, 114, 114, 117, 117, 120, 120, 152, 157, 172, 172], "ζ = 1/8*": [10, 10, 20, 63, 63, 76, 76, 113, 114, 114, 115, 117, 117, 120, 154, 160, 172, 172], "ζ = 1/4*": [20, 20, 40, 56, 56, 81, 81, 104, 112, 112, 114, 118, 118, 120, 157, 165, 172, 172], "ζ = 3/8*": [29, 29, 48, 48, 59, 84, 84, 91, 110, 110, 114, 119, 119, 120, 161, 168, 172, 172], "ζ = 1/2": [36, 36, 41, 41, 75, 77, 85, 85, 110, 110, 114, 119, 119, 120, 162, 169, 172, 172]}}, "density_of_states": {"bin_width_cm-1": 10, "percent_of_modes": [0, 1, 3, 3, 3, 4, 5, 8, 10, 10, 11, 11, 8, 8, 5, 8, 4, 0]}, "mean_frequency_cm-1": 102, "mean_frequency_by_element_cm-1": {"Y": 113, "Te": 96}, "debye_temperature_of_the_mean_frequency_K": 195, "widest_gap_cm-1": 0, "zero_point_energy_meV_per_atom": 18.9, "vibrational_free_energy_meV_per_atom": {"50 K": 18, "100 K": 10, "200 K": -19, "298 K": -60, "600 K": -231, "1000 K": -518}, "vibrational_entropy_J_per_K_mol_atoms": {"50 K": 7.9, "100 K": 19.8, "200 K": 35.4, "298 K": 45.0, "600 K": 62.3, "1000 K": 75.0}, "isochoric_heat_capacity_J_per_K_mol_atoms": {"50 K": 13.1, "100 K": 20.6, "200 K": 23.7, "298 K": 24.4, "600 K": 24.8, "1000 K": 24.9}, "isochoric_specific_heat_at_298_K_J_per_g_K": 0.213, "mean_on_site_force_constant_N_per_m": {"Y": 72, "Te": 80}, "rms_displacement_along_one_axis_at_298_K_Å": {"Y": 0.114, "Te": 0.12}, "rms_displacement_along_one_axis_at_0_K_Å": {"Y": 0.045, "Te": 0.042}, "rms_displacement_by_axis_at_298_K_Å": {"Y": {"c": 0.098, "perpendicular to c": 0.121}, "Te": {"c": 0.093, "perpendicular to c": 0.132}}}, "structure": {"origin_choice": 2, "cell": {"a": 4.429, "c": 8.847}, "sites": [["Y", "2c", 0.25, 0.25, 0.271], ["Te", "2a", 0.75, 0.25, 0], ["Te", "2c", 0.25, 0.25, 0.6286]], "relaxed_in": "r²SCAN+rVV10", "starting_structure": "a calculated one from the Materials Project"}, "ground_state": {"method": "r²SCAN+rVV10", "program": "dft", "energy_above_hull_meV_per_atom": 40, "magnetic_order": "none"}, "notes_on_the_results": {"notes": ["The zone's boundary is listed only where a wave doubles the cell. The softest mode there has 75% of its kinetic energy on Te and 25% on Y, and moves the atoms mostly perpendicular to c. Te moves furthest.", "The spectrum has no gap wider than 6 cm⁻¹.", "The remaining notes are on the crystal's structure and ground state.", "Another structure of this formula, one from Alexandria in space group Immm, lies 19 meV per atom below the crystal."]}, "run_times": {"this_property": ["r²SCAN+rVV10 single point (6 atoms, 512 k-points): 18 s on 4 vCPUs (Intel Xeon).", "r²SCAN+rVV10 single point, 25 runs: from 10 s (6 atoms, 512 k-points) to 3.1 min (24 atoms, 128 k-points) on 16 vCPUs, summing to 17 min.", "phonopy, phonon spectrum and thermal properties from given force constants (6 atoms): 2 s on 4 vCPUs (AMD EPYC).", "phonopy, phonon density of states from given force constants (6 atoms): 2 s on 4 vCPUs (AMD EPYC).", "phonopy, phonon dispersion from given force constants (6 atoms): 2 s on 4 vCPUs (AMD EPYC).", "Together these used 4.5 vCPU-hours."]}}